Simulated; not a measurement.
{"formula": "Sr2Ge2Bi", "space_group": "Cmmm", "property": "plasma frequency and Fermi velocity", "method": {"name": "r²SCAN+rVV10", "program": "The DFT code and BoltzTraP2 26.3.1", "known_error": "In our tests on 28 metals, its plasma frequencies missed the measured ones by 13% in the median and were mostly too high, most of all in the magnets Fe and FeSn, at 1.7 and 2.6 times the measured."}, "notes": ["BoltzTraP2 interpolated the bands from 1692 irreducible k-points. The sums over the Fermi surface are at 300 K, without spin–orbit coupling. The plasma frequency is Drude's, unscreened. All electrons are taken to have one mean free path λ, which isn't calculated. Correlations that make electrons heavier are left out."], "values": {"plasma_frequency_eV": 3.53, "rms_fermi_velocity_1e5_m_per_s": 5.82, "resistivity_times_mean_free_path_1e-16_ohm_m2": 26.4, "lowest_plasma_frequency_eV": 3.38, "highest_plasma_frequency_eV": 3.74, "resistivity_times_mean_free_path_along_best_axis_1e-16_ohm_m2": 23.5, "resistivity_times_mean_free_path_along_worst_axis_1e-16_ohm_m2": 31.5}, "structure": {"cell": {"a": 4.216, "b": 14.927, "c": 4.53}, "sites": [["Sr", "4i", 0, 0.1287, 0], ["Ge", "4j", 0, 0.2978, 0.5], ["Bi", "2c", 0.5, 0, 0.5]], "relaxed_in": "r²SCAN+rVV10", "starting_structure": "a calculated one, made by putting other elements into a structure from the Materials Project or the Crystallography Open Database and relaxing it with the learned potential PET-OMat"}, "ground_state": {"method": "r²SCAN+rVV10", "program": "dft", "energy_above_hull_meV_per_atom": 43, "magnetic_order": "none"}, "notes_on_the_results": {"notes": ["The plasma frequency is 3.74 eV along c, 3.47 along b and 3.38 along a, with a root mean square of 3.53. On their own k-mesh, these sums have 0.40 states per eV and atom at the Fermi level.", "The resistivity times λ is 23.5 × 10⁻¹⁶ Ω m² along c, 25.3 along a and 31.5 along b, with a harmonic mean of 26.4."]}, "run_times": {"this_property": ["r²SCAN+rVV10 single point with band energies (5 atoms, 336 k-points, bands at 99 k-points): 11 s on 4 vCPUs (AMD EPYC).", "r²SCAN+rVV10 single point with band energies, 6 runs (5 atoms, 336 k-points): from 8 s (bands at 285 k-points) to 16 s (bands at 1,692 k-points) on 16 vCPUs (AMD EPYC), summing to 62 s.", "BoltzTraP2, band interpolation and Boltzmann transport, 4 runs (5 atoms): from 5 s (3 bands, 99 irreducible k-points) to 19 s (4 bands, 1,692 irreducible k-points) on 4 vCPUs (AMD EPYC), summing to 38 s.", "Together these used 20 vCPU-minutes."]}}